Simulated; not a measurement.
{"property": "binding energies and charge levels of a defect pair", "host": "rutile SnO₂", "formula": "SnO2", "space_group": "P4_2/mnm", "defect": "Sb on a site of Sn next to Ta on a site of Sn", "symbol": "Sb_Sn–Ta_Sn", "method": "The defects' values and the gaps are calculated by DFT, and not measured. The main ones are the hybrid HSE06's, with PBE0's and r²SCAN's beside them where those were obtained. The program is the DFT code, a plane-wave PAW code, at 420 eV, with one mean-value k-point in each supercell. In every functional the cell is held at r²SCAN's lattice, and the host's sites and the distances between them are r²SCAN's. At each charge r²SCAN relaxed many starts in the small cell (sites, bonds made or broken, spins and random moves), and the best of those in the main cell. HSE06 then relaxed the best few at the charges that might be stable, with further starts where a carrier might settle on one atom. PBE0, whose gap is wider, relaxed HSE06's lowest states again. Charged cells have Kumagai and Oba's correction (Phys. Rev. B 89, 195205), by our own code, with the static permittivity. Band edges are the perfect crystal's in the same functional, a hybrid's from a coarse mesh plus r²SCAN's change to a fine one, and they aren't shifted to the measured gap. As a check of the size, r²SCAN's lowest structures were relaxed again in the large cell. There is no spin–orbit coupling, dispersion term or vibrational energy. Each run's spin is collinear and fixed. Open shells with no net spin were tried only on dangling bonds in a covalent crystal, or where some moments had turned over by themselves. Holes on separate anions were mostly tried only with parallel spins, so their net spin is undecided.", "known_error": "Against 60 measured levels of pairs, most of them in Si and none a deep one in an oxide, this method's HSE06 missed by 0.09 eV on average and by at most 0.42, so close levels or spins may be in the wrong order, and 14 of the 60 came out metastable or at or beyond a band's edge. Against 18 measured binding energies HSE06 missed by 0.21 eV on average and by at most 0.74, nearly always binding too strongly. Other functionals' values weren't checked against measurements. Levels in wide-gap oxides and nitrides are probably less sure, since they move with the share of exact exchange. The large cell moved about 95% of r²SCAN's levels and bindings by 0.09 eV or less, though it tends to move a layered host's further. Searching 61 defects again, with three times the random moves, found a lower state in HSE06 for 5 of them, by 0.2 to 0.5 eV, and at 7 of 183 stable charges.", "definitions": "The two parts are nearest neighbours of their kinds of site, and an interstitial lies beside its partner or on an atom beside it. A binding energy is the separate parts' energy less the pair's, so it's positive where they attract. At a fixed charge the parts share it in the cheapest way that their counted states allow, which may leave a hole (h⁺) or an electron (e⁻) to the crystal. At a given Fermi level each has its own stable charge, and electrons come and go at that level. A neutral defect is the lowest of its neutral state and its charged ones with their carriers given to the crystal, at the band's edge or self-trapped. Each charge has the lowest sites, shape and spin that were found for it, so a level may join states on unlike sites. Levels are thermodynamic. Stable charges, structures and unlabelled values are HSE06's. A level at or just beyond an edge is of a localised state, and may lie inside the real gap, above all where HSE06's is too narrow. Another functional's values are for the same charges, from its own valence band, and may lie outside its own gap. They're left out where no such state was obtained in it, or its lowest isn't counted. A state isn't counted if a carrier has over 30% of its weight spread on the far half of the atoms, so shallow, hydrogen-like levels are missing, and such a donor or acceptor shows as charged across the gap. Nor is one in which the host breaks down at an extreme charge, by joining its anions with more holes than the parts bring or by further atoms leaving their sites, though most that have a milder charge's shape do count, as do most pairs with v_O at +2. Such states weren't searched in full. A state's energy is its cell's less the perfect cell's, with its electrons exchanged at the valence band's top and no reservoir for its atoms. Its nearest atoms are in Å from its middle. An atom's moment is the spin in its share of the cell, which can be a neighbour's dangling bond's. A small v is a vacancy.", "notes_with_values_in_HSE06_unless_they_name_another_method": [], "band_gap_eV": {"HSE06": 2.84, "PBE0": 3.55, "r2SCAN": 1.77}, "binding_energies": {"at_fixed_charge": [{"reaction": "Sb_Sn(+1) + Ta_Sn(+1) → Sb_Sn–Ta_Sn(+2)", "binding_eV": {"HSE06": -0.32, "PBE0": -0.32, "r2SCAN": -0.32, "r2SCAN_in_the_large_cell": -0.32}}], "by_fermi_level_in_HSE06": [{"fermi_level": "the valence band's top", "reaction": "Sb_Sn(+1) + Ta_Sn(+1) → Sb_Sn–Ta_Sn(+2)", "binding_eV": {"HSE06": -0.32}}, {"fermi_level": "mid-gap", "reaction": "Sb_Sn(+1) + Ta_Sn(+1) → Sb_Sn–Ta_Sn(+2)", "binding_eV": {"HSE06": -0.32}}, {"fermi_level": "the conduction band's bottom", "reaction": "Sb_Sn(+1) + Ta_Sn(+1) → Sb_Sn–Ta_Sn(+2)", "binding_eV": {"HSE06": -0.32}}], "between_neutral_defects_in_HSE06": {"binding_eV": {"HSE06": -0.32}, "with_their_carriers_in_the_crystal": ["Sb_Sn–Ta_Sn(+2)", "Sb_Sn(+1)", "Ta_Sn(+1)"]}, "further_apart_in_r2SCAN": {"charge": 2, "about": "Some pairings beyond nearest neighbours, on the nearest pair's kinds of site, each relaxed once at its spin, with no search. A negative energy means that it's bound more strongly.", "pairings": [{"sites_apart_Å": 4.76, "energy_above_the_nearest_pair_eV": {"r2SCAN": -0.08}}]}}, "stable_charges_in_HSE06": [2], "charge_transition_levels": [], "levels_at_or_just_beyond_an_edge_in_HSE06": [{"transition": "(+2/0)", "above_valence_band_eV": {"HSE06": 2.99, "PBE0": 3.39, "r2SCAN": 2.15}, "below_conduction_band_in_HSE06_eV": -0.15, "below_conduction_band_in_PBE0_eV": 0.16}], "parts_alone": {"Sb_Sn": {"stable_charges_in_HSE06": [1], "charge_transition_levels": []}, "Ta_Sn": {"stable_charges_in_HSE06": [1], "charge_transition_levels": []}}, "states": [{"method": "HSE06", "charge": 2, "stable_for_fermi_levels_eV": [0.0, 2.84], "net_spin_μB": 0, "structure": "One Sb lies on a 6-fold site of Sn, with 6 O at 1.99 to 2.02 Å. One Ta lies on a 6-fold site of Sn, with 6 O at 1.96 to 2.10 Å. Those two atoms are 3.77 Å apart.", "energy_eV": {"HSE06": -4372.855}, "of_which_Kumagai_Oba_correction_eV": 0.661, "nearest_atoms": ["Sb 1.21 1.21 -0.80", "Ta -1.21 -1.21 0.80", "O -2.58 -2.60 0.80", "O -2.06 -0.25 2.31", "O -0.25 -2.06 2.31", "O -2.08 -0.27 -0.73", "O 2.10 2.11 0.74", "O -0.26 -2.08 -0.73", "O -0.21 2.61 -0.79", "O 2.10 2.11 -2.33", "O 2.61 -0.21 -0.79", "O 0.29 0.29 -2.32", "O 0.27 0.27 0.73"], "next_state_found": {"method": "HSE06", "higher_by_eV": {"HSE06": 0.13}, "net_spin_μB": 0, "structure": "One Ta lies on a 6-fold site of Sn, with 6 O at 1.95 to 2.07 Å. One Sb lies on a 6-fold site of Sn, with 6 O at 1.99 to 2.02 Å. Those two atoms are 3.24 Å apart."}}, {"method": "HSE06", "charge": 0, "stable_for_fermi_levels_eV": null, "net_spin_μB": 0, "structure": "One Sb lies on a 6-fold site of Sn, with 6 O at 2.05 to 2.48 Å. One Ta lies on a 6-fold site of Sn, with 6 O at 1.87 to 2.06 Å. Those two atoms are 3.31 Å apart.", "energy_eV": {"HSE06": -4366.866}, "of_which_Kumagai_Oba_correction_eV": 0}], "search": {"charges_tried": [-2, -1, 0, 1, 2, 3], "r2SCAN_relaxations_in_the_small_cell": 276, "r2SCAN_relaxations_in_the_main_cell": 17, "HSE06_relaxations": 4}, "host_crystal": {"lattice": "relaxed in r²SCAN", "primitive_cell_Å": ["0.0000 0.0000 3.2003", "4.7600 0.0000 0.0000", "0.0000 4.7600 0.0000"], "atoms_Å": ["Sn 0.0000 0.0000 0.0000", "Sn 2.3800 2.3800 1.6002", "O 1.4560 1.4560 0.0000", "O 3.3040 3.3040 0.0000", "O 0.9240 3.8361 1.6002", "O 3.8361 0.9240 1.6002"], "static_permittivity_in_r2SCAN_xx_yy_zz": [11.9, 11.9, 9.6], "supercells": {"small": {"atoms": 72, "nearest_image_Å": 9.6}, "main": {"atoms": 120, "nearest_image_Å": 12.4, "matrix": [[-2, 2, -1], [2, -1, -2], [-2, -2, 1]], "k_point": [0.188, -0.23, 0.25]}, "large": {"atoms": 288, "nearest_image_Å": 16.5}}}, "run_times": ["search of many r²SCAN relaxations, four at a time, in the small cell, 10 runs (72 atoms): 433 to 1,798 s each on 16 vCPUs (AMD EPYC, Intel Xeon).", "r²SCAN relaxation, in the main cell, 20 runs: 39 to 218 s each on 8 vCPUs (AMD EPYC, Intel Xeon).", "HSE06 band edges, in the primitive cell (6 atoms): 9 s on 32 vCPUs (AMD EPYC).", "r²SCAN band edges, in the primitive cell, 2 runs (6 atoms): 8 s each on 32 vCPUs (AMD EPYC).", "HSE06 relaxation, in the main cell, 5 runs: 6 to 23 s each on one H100.", "r²SCAN relaxation, in the large cell, 3 runs: 4 to 9 s each on one H100.", "PBE0 relaxation, in the main cell, 3 runs: 5 to 6 s each on one H100.", "PBE0 band edges, in the primitive cell (6 atoms): 8 s on 32 vCPUs (AMD EPYC)."]}